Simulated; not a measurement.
{"formula": "K3VO2S2", "space_group": "P2_1/c", "property": "band gap", "method": {"name": "HSE06, without phonons or spin–orbit coupling, but for the values that name the coupling", "program": "dft", "known_error": "In our tests on 25 oxides of early transition metals to which it gave 2 to 4 eV, HSE06 missed the measured gap, mostly an edge of absorption, by 0.4 eV on average, and was usually too wide."}, "notes": ["Coordinates of k are in the reciprocal axes of the conventional cell."], "structure": {"cell": {"a": 10.552, "b": 7.33, "c": 11.571, "beta": 121.72}, "sites": [["K", "4e", 0.017, 0.1358, 0.3429], ["K", "4e", 0.2698, 0.2188, 0.2105], ["K", "4e", 0.4381, 0.7392, 0.3814], ["V", "4e", 0.1917, 0.7014, 0.5267], ["O", "4e", 0.0237, 0.7167, 0.9137], ["O", "4e", 0.1941, 0.6338, 0.6647], ["S", "4e", 0.2496, 0.0329, 0.9419], ["S", "4e", 0.3575, 0.5757, 0.0877]], "relaxed_in": "r²SCAN", "starting_structure": "a calculated one from the Materials Project"}, "values": {"band_gap_eV": 3.42, "gap_type": "direct", "valence_top_at": "zone-boundary point k = (0.5, 0, 0)", "conduction_bottom_at": "zone-boundary point k = (0.5, 0, 0)", "least_direct_gap_eV": 3.42, "band_gap_with_spin_orbit_eV": 3.41}, "ground_state": {"method": "r²SCAN", "program": "dft", "energy_above_hull_meV_per_atom": 0, "band_gap_eV": 2.64, "magnetic_order": "none"}, "notes_on_the_results": {"notes": ["The gap with spin–orbit coupling is HSE06's, less the 0.01 eV that the coupling takes from the gap in r²SCAN on this structure."]}, "run_times": {"this_property": ["HSE06 single point with band energies (32 atoms, 18 k-points, bands at 6 k-points): 44 s on 32 vCPUs (AMD EPYC).", "r²SCAN+SOC single point with band energies (32 atoms, 18 k-points, with a search for the band edges over many further k-points): 53 s on 16 vCPUs (AMD EPYC).", "Together these used 38 vCPU-minutes.", "Of these, the runs added for a study of the band edges with spin–orbit coupling (methods run: r²SCAN+SOC) used 14 vCPU-minutes.", "A calculation may also rest on runs that weren't added for it."]}}